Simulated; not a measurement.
{"formula": "Yb2NiRuO6", "space_group": "C2/m", "property": "band gap", "method": {"name": "HSE06, without phonons or spin–orbit coupling", "program": "dft", "known_error": "In our tests on 44 magnetic insulators of 3d metals, HSE06 missed the measured gap, mostly an edge of absorption, by 0.7 eV on average, and was usually too wide."}, "notes": ["The least direct gap is taken within one spin.", "HSE06 with spin–orbit coupling isn't set up here for magnets.", "Spin–orbit coupling, which is left out, splits a partly filled f shell, and may change this gap markedly.", "An atomic sphere holds only a third to three quarters of a 4d or 5d ion's spin.", "Coordinates of k are in the reciprocal axes of the conventional cell.", "The remaining notes are on the crystal's structure and ground state.", "r²SCAN binds trivalent Yb too weakly, by about 0.6 eV for each Yb atom beyond its usual error, and divalent YbCl₂ by 0.4, in our tests against measurement. It also puts Yb's filled 4f levels too high, which narrows the gap of a compound of divalent Yb or closes it.", "The magnetic orders were compared without spin–orbit coupling, which is strong on Ru, and can change which is lowest.", "r²SCAN+U can choose the wrong magnetic order, or give one to a crystal that really has none."], "caution": "Some of these results are doubtful; see the notes after them.", "values": {"band_gap_eV": 1.56, "gap_type": "indirect", "valence_top_at": "zone-boundary point k = (0.5, 0.5, −0.5)", "conduction_bottom_at": "zone-boundary point k = (1, 0, −0.5)", "least_direct_gap_eV": 1.77, "least_direct_gap_at": "zone-boundary point k = (0.5, 0.5, −0.5)", "band_gap_with_spin_orbit_eV": null, "sizes_of_the_largest_moments_within_atomic_spheres_μB": {"Ni": 1.67, "Ru": 1.14, "Yb": 0.98}}, "structure": {"cell": {"a": 9.446, "b": 5.381, "c": 5.431, "beta": 124.7}, "sites": [["Yb", "4i", 0.2494, 0, 0.7221], ["Ni", "2a", 0, 0, 0], ["Ru", "2d", 0, 0.5, 0.5], ["O", "4i", 0.2603, 0, 0.1423], ["O", "8j", 0.0691, 0.2515, 0.3238]], "relaxed_in": "r²SCAN+U (U = 2.4 eV on Ni)", "starting_structure": "a calculated one from the Open Quantum Materials Database"}, "ground_state": {"method": "r²SCAN+U", "program": "dft", "energy_above_hull_meV_per_atom": 83, "band_gap_eV": 0.0, "band_gap_with_spin_orbit_eV": 0.0, "magnetic_order": "ferrimagnetic", "kind_of_order_is_decided_in_this_method": false}, "notes_on_the_results": {"notes": ["Both edges belong to the minority spin.", "HSE06 can hold up moments and open a false gap in a compound of a 4d or 5d metal that is really a metal, as many ruthenates and molybdates are.", "The structure was relaxed as a metal's, since r²SCAN+U leaves it no gap.", "The remaining notes are on the crystal's structure and ground state.", "Another structure of this formula, one built by analogy with a form of Nd₂NiRuO₆, in space group P2_1/c, lies 60 meV per atom below the crystal.", "The magnetic order is undecided, since the lowest states are too close to rank with confidence.", "The crystal comes out as a metal with its U, which suits insulators: a U favours moments, and an order of charges or orbitals that would open a gap can be missed."]}, "run_times": {"this_property": ["HSE06 single point with band energies, 2 runs (10 atoms, 5×5×5 k-mesh, spin-polarised): 7.4 min (bands at 10 k-points) and 9.0 min (bands at 7 k-points) on 16 vCPUs."]}}